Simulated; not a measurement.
{"formula": "YVF5", "space_group": "C2/c", "property": "refractive index and optical absorption", "method": {"name": "r²SCAN+U by independent particles, moved to HSE06's gap, without excitons, local fields, phonons or spin–orbit coupling", "program": "dft", "known_error": "We have no test on magnets, and in our tests on 54 other crystals with direct gaps over 1.2 eV, it missed the refractive index measured below the gap by 3% on average."}, "notes": ["In a magnet one shift for all transitions is crude, and those within an ion's own shell, which colour many such crystals, are missing.", "The onsets share the error of HSE06's gap. In our tests on 44 magnetic insulators of 3d metals, HSE06 missed the measured gap, mostly an edge of absorption, by 0.7 eV on average, and was usually too wide.", "The remaining notes are on the crystal's structure and ground state.", "In our tests on five chlorides and bromides, the gap in r²SCAN with a U was up to 1.5 eV too narrow. We have tested no fluoride, whose gap may be several eV too narrow.", "r²SCAN+U can choose the wrong magnetic order, or give one to a crystal that really has none."], "caution": "The crystal's structure or ground state is in some doubt; see the notes after the results.", "structure": {"cell": {"a": 9.117, "b": 6.698, "c": 7.598, "beta": 114.3}, "sites": [["Y", "4e", 0, 0.45, 0.25], ["V", "4a", 0, 0, 0], ["F", "4e", 0, 0.1168, 0.25], ["F", "8f", 0.0082, 0.314, 0.9648], ["F", "8f", 0.245, 0.0271, 0.627]], "relaxed_in": "r²SCAN+U (U = 1 eV on V)", "starting_structure": "a calculated one from the Alexandria database"}, "values": {"refractive_index_at_long_wavelengths": 1.49, "electronic_permittivity": 2.22, "refractive_index_at_589_nm": 1.5, "refractive_index_at_589_nm_by_polarisation": {"along b": 1.48, "along c": 1.49, "perpendicular to the bc plane": 1.53}, "birefringence_at_long_wavelengths": 0.04, "birefringence_at_589_nm": 0.046, "abbe_number": 55, "onset_of_direct_absorption_at_1_per_μm_eV": 4.88, "onset_above_band_gap_eV": 1.09, "onset_of_direct_absorption_at_10_per_μm_eV": 4.98, "direct_absorption_at_589_nm_per_μm": 0, "efficiency_of_an_ideal_solar_cell_0.5_μm_thick_by_direct_absorption_percent": 0.0}, "ground_state": {"method": "r²SCAN+U", "program": "dft", "energy_above_hull_meV_per_atom": 69, "magnetic_order": "antiferromagnetic", "kind_of_order_is_decided_in_this_method": false}, "notes_on_the_results": {"notes": ["Every transition is moved up by 0.98 eV, which makes the least direct gap 3.81 eV, as in HSE06. That is also its band gap, to within 0.02 eV.", "The transition across r²SCAN+U's least direct gap, at Γ, is forbidden or nearly so: its Kane energy 2|p|²/m is under 0.01 eV. No transition at that point up to 3.0 eV higher has a mean Kane energy of 1 eV.", "Direct absorption that is under 1 per μm, but can still matter in a thick piece, begins at the least direct gap of 3.81 eV.", "The polarisations' onsets lie close together: their spread, from where one reaches 1 per μm to where all do, is 0.05 eV.", "Up to 11 eV, the mean ε₂, smoothed, has peaks of 0.96 at 5.1 eV and 2.9 at 10.6 eV.", "The remaining notes are on the crystal's structure and ground state.", "The magnetic order is undecided, since the lowest states are too close to rank with confidence.", "The gap depends on the order: in r²SCAN+U and on the same k-points, another state, with a net moment of 3.0 μB per formula unit, has a gap that is 0.31 eV narrower."]}, "run_times": {"this_property": ["HSE06 single point with band energies (14 atoms, 45 k-points, bands at 5 k-points, spin-polarised): 42 s on 16 vCPUs (AMD EPYC).", "r²SCAN+U single point with independent-particle optics, 2 runs (14 atoms, 192 k-points, spin-polarised): 44 s (1 k-point for the optics, 44 empty bands) and 16 min (65 empty bands) on 16 vCPUs (AMD EPYC).", "Together these used 4.7 vCPU-hours."]}}